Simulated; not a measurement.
{"fragment": "HI", "formula": "HI", "covered_by": "I*, 10 in the cell, or 6.8 a nm²", "face": "θ-CuAl₂(001)", "about": "Part of a network of reactions for the thermal atomic layer deposition of CuAl2 on itself. The slab was cut from the crystal at rev-vdW-DF2's lattice (a = 6.044, c = 4.870 Å), and is 7.1 Å thick, with its lowest 55% of atoms held and Al outermost. In rev-vdW-DF2 it had the lowest surface energy of 29 endings of 9 low-index faces that aren't polar, each in its smallest cell, at chemical potentials midway between those of the film's equilibria with its two neighbouring solids. In rev-vdW-DF2's tests of this slab with Cl, CO and an adatom, a finer k-mesh than the energies' moved an energy of adsorption by up to 0.07 eV (5.8%), a wider cell (where the site was the same) by 0.02 eV (1.8%), and more held layers by 0.10 eV (8.0%), where the percentages are of those energies' mean size. The film is taken to be this form of the crystal, though it may grow in another, or be amorphous.", "method": "Plane-wave PAW DFT in our DFT code. rev-vdW-DF2 made the structures and vibrations, from starts that learned potentials proposed, and r²SCAN+rVV10, optB88-vdW and RPBE are single points on those structures. optB88-vdW is close kin to rev-vdW-DF2, so their agreement shows little. RPBE has no dispersion, so it binds large fragments too weakly, to the slab and to each other. A star marks what is adsorbed. Energies are electronic, with no zero-point energy unless they say so. PET-MAD ran with D3 dispersion. The slab is Al64Cu24, with its lowest 48 atoms held, in a cell of 1.46 nm² by 25 Å, with a dipole correction. Its k-mesh is 3×3 for structures and 3×3 for energies, which are extrapolated from a Gaussian smearing of 0.2 eV. Each energy had a search for lower electronic states. rev-vdW-DF2's also tested for a magnet, and the other methods have spin only where it found one. In a bond or a structure the slab's atoms are marked (s) and the layer's (l), and z is from the slab's highest atom under the layer alone. Atoms count as bonded within 1.22 times the sum of their covalent radii plus 0.1 Å, and hollows of different stacking aren't told apart. Wavenumbers are with the slab held still, so by the reduced mass the stretch of a bond to one of its atoms is too low, by up to about half where that atom is much the lighter. The layer is held still too, so the stretch of a heavy atom's bond to one of its light atoms can be several times too low. The layer's copies are spectators, and whatever the equation names is added to them. Every structure has that same count, which stay whole on the slab but are arranged anew, and its energy is taken against the layer alone, as its own search arranged it, which needn't be the lowest way. What is added can squeeze the spectators into the rest of a small cell, which can cost more than on a wide face at this coverage. Only a metal atom that is added, bare or in a complex, may bond to spectators, and not if one of its ligands is their like. Any other bond to one counts as another species, and so as another step. Whether such a layer would form, or last at a process's temperature, isn't tested here.", "the_layer_alone_in_rev-vdW-DF2": {"copies_by_their_bonds": {"I to 1 Al": 5, "I to 2 Al": 3, "I to 3 Al": 2}}, "known_errors": ["Against 9 binding energies of H, O and small molecules on Ru, Rh and Ir, derived from measurements, the mean absolute error was 0.33 eV (29% of the mean size) in rev-vdW-DF2, 0.49 (43%) in r²SCAN+rVV10, 0.33 (29%) in optB88-vdW and 0.29 (25%) in RPBE. In rev-vdW-DF2, all of them were too strong. RPBE's error is mostly that of NH₃ and two alkanes, which it binds too weakly or not at all. In rev-vdW-DF2, 7 differences between them of over 0.2 eV (0.61 on average) were 25% off, and 100% had the right sign. So rev-vdW-DF2 missed our pass mark (0.2 eV and 25%, with differences under 50% off and 85% right in sign). Trends between faces are barely tested. No measured case had a halogen, a precursor or a large ligand, or was on Mo or a compound.", "That check is of clean faces. Among spectators only two values were checked, water's binding among O on Ru and CO's barrier to burning among O on Rh (with 0.44 of a layer, against the measured 0.5), and the mean absolute error was 0.18 eV (20% of the mean size) in rev-vdW-DF2, 0.33 (37%) in r²SCAN+rVV10, 0.18 (21%) in optB88-vdW and 0.27 (30%) in RPBE. These are too few for a pass.", "A lower arrangement may exist. A fragment that is no step's reactant has seldom had such a start.", "Of 161 random states and tops on covered faces, a search twice as long from another seed found one lower by over 0.1 eV for 29 (18%), by 1.12 eV at most, and only a higher one for 25. It found one for 1 of the 2 that had none.", "In 14 random cases with no spin in the narrower cells, VASP's r²SCAN+rVV10 gave the saddles' heights over their two ends within 0.008 eV of this program's on average (1.0% of their mean size), and 0.04 eV at worst."], "search": "The learned potential PET-MAD relaxed 120 starts, and then 96 changes to the lowest. Some were set aside, as it broke up (18 starts); it bonded to a spectator (16 starts); a spectator rose out of contact with the slab (3 starts); one of the slab's atoms left its site (1 start). Another learned potential relaxed the lowest again. DFT relaxed 5 of the proposed structures.", "reaction": "HI(g) → HI*", "its_energy_eV": {"covered": {"rev-vdW-DF2": -0.25, "r²SCAN+rVV10": -0.28, "optB88-vdW": -0.31, "RPBE": 0.09, "range": "0.40 eV, 172% of their mean size (0.06 eV without RPBE)", "signs": "differ, but only by RPBE's"}, "clean": {"rev-vdW-DF2": -0.33, "r²SCAN+rVV10": -0.31, "optB88-vdW": -0.36, "RPBE": 0.0}}, "rise_from_the_clean_face_eV": {"rev-vdW-DF2": 0.08, "r²SCAN+rVV10": 0.03, "optB88-vdW": 0.05, "RPBE": 0.09, "range": "0.06 eV, of values near zero (0.05 eV without RPBE)", "signs": "too near zero to tell"}, "in_rev-vdW-DF2": {"bonded": "it lies clear of the slab", "bonded_on_the_clean_face": "no bond to the slab", "bonds_to_the_slab_Å": "none, and the nearest contact is 4.63 Å", "own_bonds_Å": {"I1–H2": 1.64}, "bader_charge_e": -0.03, "bader_charges_e": {"I1": 0.01, "H2": -0.03}, "work_function_eV": {"the_layer_alone": 4.96, "with_it": 5.08}, "wavenumbers_cm-1": "18 22 27 193 233 2072", "to_the_nearest_spectators_Å": ["H2–I(l) 2.84", "I1–I(l) 4.29", "I1–I(l) 4.42"], "structure_Å": "I1 0.00 0.00 5.32; H2 0.94 -0.68 4.16; I(l) 2.71 -2.23 2.56; I(l) -1.00 -3.04 2.46; I(l) 2.74 1.71 2.30"}, "doubts": ["Some of these results are doubtful; see the notes after them."], "notes_on_the_results": {"doubts": ["In rev-vdW-DF2 1 of 5 starts of HI* on the clean face didn't stay as they were. The lowest of those became H* + I*, 1.44 eV below the given state, which may be short-lived."]}, "run_times": ["a search for a fragment's layers with the learned potential PET-MAD (104 atoms): 2,103 s on 16 vCPUs (AMD EPYC).", "anneals by molecular dynamics, and relaxations with a learned potential, and not DFT (98 atoms): 121 s on one shared H100.", "relaxations with a learned potential, and not DFT, 2 runs (98 to 100 atoms): 1 to 2 s each on one shared H100.", "rev-vdW-DF2 relaxation of a slab in our DFT code, 9 runs (98 to 100 atoms): 103 to 395 s each on 16 vCPUs (AMD EPYC, Intel Xeon).", "rev-vdW-DF2 single point on a slab in our DFT code, with a search for lower electronic states, 4 runs (98 to 100 atoms): 34 to 349 s each on 16 vCPUs (AMD EPYC).", "a search for a fragment's poses with the learned potential PET-MAD (90 atoms): 106 s on 16 vCPUs (AMD EPYC).", "a search for a fragment's poses among spectators with the learned potential PET-MAD (100 atoms): 793 s on 16 vCPUs (AMD EPYC).", "r²SCAN+rVV10 single point on a slab in our DFT code, with a search for lower electronic states, 2 runs (98 to 100 atoms): 141 to 253 s each on 16 vCPUs (AMD EPYC, Intel Xeon).", "optB88-vdW single point on a slab in our DFT code, with a search for lower electronic states, 2 runs (98 to 100 atoms): 57 to 175 s each on 16 vCPUs (AMD EPYC, Intel Xeon).", "RPBE single point on a slab in our DFT code, with a search for lower electronic states, 2 runs (98 to 100 atoms): 36 to 61 s each on 16 vCPUs (AMD EPYC, Intel Xeon).", "rev-vdW-DF2 force constants of an adsorbate by finite differences in our DFT code (100 atoms): 912 s on 16 vCPUs (Intel Xeon)."]}